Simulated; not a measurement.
{"formula": "Si", "space_group": "Fd-3m", "property": "a dopant's or impurity's charge states, levels and formation energy", "of": {"defect": "H on Si's site"}, "series": ["Guests on Si's site in Si (Fd-3m)", "H on Si's site in different crystals"], "results": {"r²SCAN": {"method": {"name": "r²SCAN supercell at one k-point, searched from several starting structures in PBEsol, corrected for its size, and set against HSE06's band edges, with the energies of the states that are stable or nearly so from a larger supercell of 128 atoms at four k-points", "program": "VASP 6.6.1 for the supercells and the alignment of the band edges, and our DFT code for the host's permittivities, gap in HSE06 and competing phases, with our own scripts for the search, the relaxations and the size correction", "known_error": "As it's run here, 16 levels of single donors were 0.12 eV from measured ones on average, or 39% of their mean depth. It gave no value for 4 more, which may be the harder ones. The tests of the method as it's run here weren't blind: the calculation, and our rules for which values count, were refined after results on those cases had been seen, though nothing was fitted to them. With earlier builds and no larger supercell, a blind test missed our pass mark on 20 donors, whose depths were 0.15 eV from measured ones on average (75% of the mean depth). Formation energies were checked only for 8 interstitial 3d metals in Si, and were 0.43 eV (16%) from measured ones on average, and mostly too low.", "formation_energies": "They are VASP's, all lowered by 0.01 eV, which is our DFT code's difference from it on single points at a charge of 0, each with its own elements. That is because VASP's PAW files here are lighter."}, "values": {"host_band_gap_in_HSE06_eV": 1.14, "stable_charges": [1, 0, -1], "transition_levels": [{"charges": "+1/0", "above_valence_band_eV": 0.32, "below_conduction_band_eV": 0.82}, {"charges": "0/-1", "above_valence_band_eV": 0.91, "below_conduction_band_eV": 0.23}], "formation_energy_with_fermi_level_at_valence_band_top_eV": {"+1": 3.75, "0": 4.07, "-1": 4.98, "-2": 6.17, "-3": 7.93}, "formation_energy_with_fermi_level_in_mid_gap_eV": 4.07, "growth_for_these_energies": {"favours_the_defect": "most", "chemical_potentials_from_elements_at_0_K_eV": {"H": -0.71, "Si": 0.0}, "in_equilibrium_with": ["H₂ gas at 1000 K and 1 bar"]}, "unpaired_electrons": {"+1": 0, "0": 1, "-1": 0}}, "bader_charges": {"method": "Bader's partition of r²SCAN's density in our DFT code, on VASP's structures and spins, in units of e. They are usually much smaller than formal charges.", "doubt": "For this defect, or for many in silicon, our DFT code warned of the partition, or left some electrons in basins without a nucleus. So all these charges may be far off.", "by_the_cell's_charge": {"+1": {"guest": -0.7, "atom_that_it_replaces": 0.0, "nearest_neighbours": [{"element": "Si", "count": 1, "mean_charge": 0.7, "in_the_perfect_crystal": 0.0}]}, "0": {"guest": -0.69, "atom_that_it_replaces": 0.0, "nearest_neighbours": [{"element": "Si", "count": 1, "mean_charge": 0.7, "in_the_perfect_crystal": 0.0}]}, "−1": {"guest": -0.57, "atom_that_it_replaces": 0.0, "nearest_neighbours": [{"element": "Si", "count": 1, "mean_charge": 0.57, "in_the_perfect_crystal": 0.0}]}}}, "second_code": {"method": "Our DFT code repeated the stable states in r²SCAN as single points on VASP's structures and spins, with its own PAW files and its own energies of the elements. It then searched each for a lower electronic state, with the spin free and the atoms held. The structures, the band edges, any change in a larger supercell and any hydrogen-like estimate are taken from the first calculation, so those aren't checked.", "levels_above_valence_band": {"(+1/0)": {"VASP_eV": 0.32, "dft_eV": 0.31, "difference_as_percent_of_the_gap": -0.7}, "(0/−1)": {"VASP_eV": 0.91, "dft_eV": 0.89, "difference_as_percent_of_the_gap": -1.7}}, "formation_energy_from_the_elements_in_mid_gap": {"VASP_eV": 3.37, "dft_eV": 3.36, "difference_as_percent": -0.2}, "search_by_charge": {"+1": "It found no state more than 0.05 eV lower.", "0": "It found no state more than 0.05 eV lower.", "−1": "It found no state more than 0.05 eV lower."}}, "g0w0": {"method": "Our DFT code ran G₀W₀ from r²SCAN, without spin–orbit coupling, on the host's own cell, with a k-mesh of 5×5×5, and on the defect's closed shells, with the supercell's 54 sites and one k-point. A closed shell's quasiparticle gives the level with the atoms held, and our own code corrects that for the cell's size, taking its charge as a point. VASP's energy of the relaxation that follows is added where an electron leaves, and subtracted where one arrives. A level that takes several electrons at once is the mean of its steps. These levels weren't converged in the cell's size or checked against measurements, and a d or f level can depend strongly on the functional from which G₀W₀ starts.", "host's_gap_eV": 1.29, "levels": {"(+1/0)": {"r²SCAN's_level_as_percent_of_HSE06's_gap": 28, "G₀W₀'s_level_above_its_valence_band_eV": 0.42, "as_percent_of_its_gap": 32, "steps": [{"from_charge": 1, "to_charge": 0, "G₀W₀'s_level_with_the_atoms_held_eV": 0.76, "r²SCAN's_relaxation_energy_eV": 0.18, "change_in_a_larger_supercell_eV": -0.16}]}, "(0/−1)": {"r²SCAN's_level_as_percent_of_HSE06's_gap": 79, "G₀W₀'s_level_above_its_valence_band_eV": 1.01, "as_percent_of_its_gap": 78, "steps": [{"from_charge": -1, "to_charge": 0, "G₀W₀'s_level_with_the_atoms_held_eV": 0.66, "r²SCAN's_relaxation_energy_eV": 0.31, "further_fall_to_the_orientation_as_found_eV": 0.06, "note": "That relaxation is to the final state as relaxed again from its copy nearest the initial structure. The further fall is probably an artefact of this supercell and its k-point. It enters the level as a relaxation does, since the larger supercell's change counts from the orientation as found.", "change_in_a_larger_supercell_eV": -0.01}]}}}}, "HSE06": {"method": {"name": "HSE06 supercell at one k-point, with the atoms relaxed from where r²SCAN left them after a search in PBEsol, and corrected for its size, with r²SCAN's changes of energy in a larger supercell of 128 atoms at four k-points", "program": "Our DFT code, after the semilocal runs in VASP 6.6.1, with our own scripts for the search, the relaxations and the size correction", "known_error": "As it's run here, 19 levels of single donors were 0.10 eV from measured ones on average, or 32% of their mean depth. It gave no value for 1 more, which may be the harder ones. The tests of the method as it's run here weren't blind: the calculation, and our rules for which values count, were refined after results on those cases had been seen, though nothing was fitted to them. With an earlier build of VASP, no larger supercell and the atoms held, a blind test missed our pass mark on 20 donors, whose depths were 0.13 eV from measured ones on average (59% of the mean depth)."}, "values": {"host_band_gap_eV": 1.14, "stable_charges": [1, 0, -1, -2], "transition_levels": [{"charges": "+1/0", "above_valence_band_eV": 0.28, "below_conduction_band_eV": 0.87}, {"charges": "0/-1", "above_valence_band_eV": 0.81, "below_conduction_band_eV": 0.33}, {"charges": "-1/-2", "above_valence_band_eV": 1.1, "below_conduction_band_eV": 0.04}]}}, "DD-RSH-CAM": {"method": {"name": "DD-RSH-CAM supercell at one k-point, with the atoms relaxed from where r²SCAN left them after a search in PBEsol, and corrected for its size, with r²SCAN's changes of energy in a larger supercell of 128 atoms at four k-points", "program": "Our DFT code, after the semilocal runs in VASP 6.6.1, with our own scripts for the search, the relaxations and the size correction", "known_error": "As it's run here, 20 levels of single donors were 0.15 eV from measured ones on average, or 50% of their mean depth, and mostly too deep. The tests of the method as it's run here weren't blind: the calculation, and our rules for which values count, were refined after results on those cases had been seen, though nothing was fitted to them. With an earlier build of VASP, no larger supercell and the atoms held, a blind test missed our pass mark on 17 donors, whose depths were 0.19 eV from measured ones on average (79% of the mean depth)."}, "values": {"host_band_gap_eV": 1.09, "stable_charges": [1, 0, -1, -2], "transition_levels": [{"charges": "+1/0", "above_valence_band_eV": 0.27, "below_conduction_band_eV": 0.81}, {"charges": "0/-1", "above_valence_band_eV": 0.76, "below_conduction_band_eV": 0.33}, {"charges": "-1/-2", "above_valence_band_eV": 1.08, "below_conduction_band_eV": 0.01}]}}}, "formation_energy_from_the_elements_in_mid_gap": {"about": "The guest comes from its element at 0 K, and any atom that it replaces returns to its own, so no compound limits their chemical potentials. The Fermi level is in the middle of HSE06's gap, and each method has its own lowest charge there. The elements have r²SCAN's structures and magnetic orders in each method, but for weak moments and moves worth under 0.05 eV, and any change that r²SCAN found in a larger supercell is added in each. Unless it's noted otherwise, the r²SCAN and rev-vdW-DF2 values are VASP's, shifted by our DFT code's difference from it on single points in r²SCAN. The HSE06 value comes from the same code and supercells as its levels, with no dispersion forces. The rev-vdW-DF2 value comes from single points in VASP on r²SCAN's structures and spins, at each charge within 0.5 eV of the lowest in r²SCAN. HSE06's and rev-vdW-DF2's formation energies haven't been checked against measurements.", "r²SCAN": {"program": "VASP, shifted towards our DFT code", "charge": 0, "energy_eV": 3.36}, "HSE06": {"program": "our DFT code", "charge": 0, "energy_eV": 3.59, "by_charge_with_fermi_level_at_valence_band_top_eV": {"+1": 3.31, "0": 3.59, "−1": 4.4, "−2": 5.5}}, "rev-vdW-DF2": {"program": "VASP, shifted towards our DFT code", "charge": 0, "energy_eV": 3.09}, "agreement": {"on_the_sign": "they agree", "spread_eV": 0.5, "spread_as_percent_of_the_mean_size": 15}}, "explaining_quantities": {"about": "These are for the first supercell, and the charges that came out stable, except those whose energy is only an estimate. Each functional relaxes from the last one's structure, and stops once it's predicted to gain under 8 meV more (16 in r²SCAN, after its first step), so distances may be a few hundredths of an Å off its own minimum, or still the last one's. One k-point can split bonds that should be equal, by as much as 6% for a soft centre in a narrow gap, and so a splitting of that size doesn't show a real distortion. A guest's move off its site may be false too. Orbitals are Kohn–Sham ones at the supercell's one k-point, which misses the band edges, and count from that functional's own valence-band top with no correction for the cell's charge, so they aren't transition levels. The nearest atoms needn't all be bonded.", "host_band_edges_on_r²SCAN's_structure_with_the_mean_potentials_aligned": {"r²SCAN": {"valence_band_top_eV": 0.0, "conduction_band_bottom_eV": 0.79}, "HSE06": {"valence_band_top_eV": -0.26, "conduction_band_bottom_eV": 0.88}}, "host_static_permittivity_in_r²SCAN_principal_values": [11.7, 11.7, 11.7], "r²SCAN": {"moments_and_shares": "within VASP's atomic spheres", "nearest_atoms_of_the_replaced_atom_Å": {"Si": [2.35, 2.35, 2.36, 2.36]}, "by_charge": {"+1": {"nearest_atoms_Å": {"Si": [1.47, 2.84, 3.04, 3.05]}, "guest_off_its_site_Å": 0.99, "largest_move_of_a_host_atom_Å": 0.18, "the_cell's_moment_μB": 0, "highest_filled_orbital": {"eV": -0.36, "percent_on_the_guest": 0}, "lowest_empty_orbital": {"eV": 0.54, "percent_on_the_guest": 1}}, "0": {"nearest_atoms_Å": {"Si": [1.49, 2.64, 2.91, 2.92]}, "guest_off_its_site_Å": 0.98, "largest_move_of_a_host_atom_Å": 0.1, "the_cell's_moment_μB": 1, "moment_on_the_guest_μB": 0.0, "highest_filled_orbital": {"eV": 0.19, "percent_on_the_guest": 1}, "lowest_empty_orbital": {"eV": 0.8, "percent_on_the_guest": 0}}, "-1": {"nearest_atoms_Å": {"Si": [1.6, 2.03, 2.95, 2.96]}, "guest_off_its_site_Å": 1.11, "largest_move_of_a_host_atom_Å": 0.29, "the_cell's_moment_μB": 0, "highest_filled_orbital": {"eV": 0.19, "percent_on_the_guest": 1}, "lowest_empty_orbital": {"eV": 0.93, "percent_on_the_guest": 0}}}}, "HSE06": {"moments_and_shares": "Hirshfeld's and Voronoi's, in our DFT code", "nearest_atoms_of_the_replaced_atom_Å": {"Si": [2.35, 2.35, 2.36, 2.36]}, "by_charge": {"+1": {"nearest_atoms_Å": {"Si": [1.5, 2.86, 2.99, 3.0]}, "guest_off_its_site_Å": 0.95, "largest_move_of_a_host_atom_Å": 0.17, "the_cell's_moment_μB": 0, "highest_filled_orbital": {"eV": -0.42, "percent_on_the_guest": 1}, "lowest_empty_orbital": {"eV": 0.92, "percent_on_the_guest": 6}}, "0": {"nearest_atoms_Å": {"Si": [1.5, 2.66, 2.88, 2.9]}, "guest_off_its_site_Å": 0.98, "largest_move_of_a_host_atom_Å": 0.1, "the_cell's_moment_μB": 1, "moment_on_the_guest_μB": 0.02, "highest_filled_orbital": {"eV": 0.22, "percent_on_the_guest": 6}, "lowest_empty_orbital": {"eV": 1.17, "percent_on_the_guest": 4}}, "-1": {"nearest_atoms_Å": {"Si": [1.57, 2.1, 2.89, 2.89]}, "guest_off_its_site_Å": 1.06, "largest_move_of_a_host_atom_Å": 0.29, "the_cell's_moment_μB": 0, "highest_filled_orbital": {"eV": 0.17, "percent_on_the_guest": 8}, "lowest_empty_orbital": {"eV": 1.26, "percent_on_the_guest": 3}}, "-2": {"nearest_atoms_Å": {"Si": [1.5, 2.29, 2.68, 2.85]}, "guest_off_its_site_Å": 1.09, "largest_move_of_a_host_atom_Å": 0.44, "the_cell's_moment_μB": 1, "moment_on_the_guest_μB": 0.01, "highest_filled_orbital": {"eV": 0.37, "percent_on_the_guest": 4}, "lowest_empty_orbital": {"eV": 1.26, "percent_on_the_guest": 3}}}}, "DD-RSH-CAM": {"moments_and_shares": "Hirshfeld's and Voronoi's, in our DFT code", "nearest_atoms_of_the_replaced_atom_Å": {"Si": [2.35, 2.35, 2.36, 2.36]}, "by_charge": {"+1": {"nearest_atoms_Å": {"Si": [1.5, 2.84, 2.97, 2.99]}, "guest_off_its_site_Å": 0.94, "largest_move_of_a_host_atom_Å": 0.16, "the_cell's_moment_μB": 0, "highest_filled_orbital": {"eV": -0.41, "percent_on_the_guest": 1}, "lowest_empty_orbital": {"eV": 0.91, "percent_on_the_guest": 6}}, "0": {"nearest_atoms_Å": {"Si": [1.5, 2.62, 2.87, 2.88]}, "guest_off_its_site_Å": 0.96, "largest_move_of_a_host_atom_Å": 0.1, "the_cell's_moment_μB": 1, "moment_on_the_guest_μB": 0.02, "highest_filled_orbital": {"eV": 0.2, "percent_on_the_guest": 6}, "lowest_empty_orbital": {"eV": 1.13, "percent_on_the_guest": 7}}, "-1": {"nearest_atoms_Å": {"Si": [1.57, 2.07, 2.88, 2.89]}, "guest_off_its_site_Å": 1.05, "largest_move_of_a_host_atom_Å": 0.3, "the_cell's_moment_μB": 0, "highest_filled_orbital": {"eV": 0.13, "percent_on_the_guest": 8}, "lowest_empty_orbital": {"eV": 1.25, "percent_on_the_guest": 3}}, "-2": {"nearest_atoms_Å": {"Si": [1.5, 2.27, 2.67, 2.84]}, "guest_off_its_site_Å": 1.08, "largest_move_of_a_host_atom_Å": 0.45, "the_cell's_moment_μB": 1, "moment_on_the_guest_μB": 0.01, "highest_filled_orbital": {"eV": 0.35, "percent_on_the_guest": 4}, "lowest_empty_orbital": {"eV": 1.19, "percent_on_the_guest": 3}}}}}, "structure": {"host": {"relaxed_in": "r²SCAN", "relaxed_by": "our DFT code", "origin_choice": 2, "cell": {"a": 5.444}, "sites": [["Si", "8a", 0.125, 0.125, 0.125]], "starting_structure": "a measured one from the Crystallography Open Database"}, "defect_in_r²SCAN": {"supercell_vectors_Å": [[8.167, -8.167, 0.0], [8.167, 0.0, 8.167], [0.0, -8.167, 8.167]], "the_16_nearest_atoms_from_the_guest_by_charge_Å": {"+1": [["Si", 0.88, 0.88, -0.79], ["Si", -1.96, -1.94, -0.7], ["Si", -2.02, 0.87, 2.09], ["Si", 0.88, -2.02, 2.11], ["Si", 2.19, -0.53, -2.11], ["Si", -0.54, 2.2, -2.11], ["Si", 2.18, 2.19, 0.63], ["Si", -0.52, -3.23, -2.06], ["Si", -3.24, -0.51, -2.06], ["Si", 2.17, -3.26, 0.59], ["Si", -3.26, 2.18, 0.59], ["Si", -0.52, 2.18, 3.34], ["Si", 0.82, -1.89, -3.46], ["Si", 2.18, -0.51, 3.35], ["Si", -1.9, 0.83, -3.46], ["Si", 3.55, -1.88, -0.74]], "0": [["Si", 0.91, 0.92, -0.74], ["Si", -1.83, -1.81, -0.58], ["Si", 0.82, -1.82, 2.11], ["Si", -1.84, 0.83, 2.11], ["Si", 2.26, -0.47, -2.05], ["Si", -0.48, 2.26, -2.05], ["Si", 2.22, 2.23, 0.69], ["Si", -0.49, -3.17, -1.98], ["Si", -3.18, -0.48, -1.99], ["Si", 2.18, -3.15, 0.7], ["Si", -3.16, 2.19, 0.69], ["Si", 0.87, -1.84, -3.38], ["Si", -1.85, 0.88, -3.38], ["Si", 3.58, -1.83, -0.66], ["Si", -1.84, 3.59, -0.66], ["Si", 2.22, -0.48, 3.43]], "-1": [["Si", -1.1, -1.1, -0.36], ["Si", 1.44, 1.42, -0.13], ["Si", 1.41, -0.92, 2.42], ["Si", -0.94, 1.4, 2.43], ["Si", 0.21, -2.51, -1.71], ["Si", -2.51, 0.21, -1.72], ["Si", 0.27, 2.9, -1.62], ["Si", 2.91, 0.27, -1.63], ["Si", -1.12, 1.6, -3.03], ["Si", 1.6, -1.12, -3.03], ["Si", -2.45, -2.45, 1.03], ["Si", -2.39, 2.84, 1.06], ["Si", 2.85, -2.39, 1.05], ["Si", -3.83, 1.57, -0.31], ["Si", 1.58, -3.83, -0.31], ["Si", 2.92, 2.91, 1.0]]}}}, "notes": {"on all the methods": ["Charges from +1 to −3 were calculated, in a supercell of 54 atoms whose images lie 11.5 Å apart. There, at one mean-value k-point, away from Γ, VASP relaxed 74 defect structures with PBEsol, and then, with r²SCAN, the best at each charge that the defect held. A relaxation stops, often at its first step in the second functional, once it is predicted to gain under 4 meV more in the first or 8 meV in the second (16 after its first step), and that gain is counted. One that runs out of steps may have up to 50 meV left. The size correction (after Kumagai and Oba) uses a static permittivity of 11.7. Of the structures in PBEsol, 48 began from random distortions, at charges of +1, 0, −1 and −2. Where PBEsol left other forms near the best there, the lowest few were relaxed in r²SCAN too. Last, six in PBEsol began from the best structure of a nearby charge. That stage found no clearly lower state that is counted. Since the first supercell's size can decide between close structures, three more of them, at charges of 0, −1 and −2, were relaxed in r²SCAN in a larger one too. No clearly lower state came of that.", "At a charge of +1 the larger supercell changed the energy by far more than is usual, so the two cells may have relaxed to different structures, and the energies and levels there are less sure.", "Only the nearest neighbours are listed, so longer bonds may be left out.", "Every value leaves out spin–orbit coupling, which in r²SCAN narrows the host's gap by 0.02 eV (2%).", "The host was relaxed with its symmetry kept. On a coarser k-mesh that both codes took, VASP's gap with the supercell's PAW files differs from our DFT code's in HSE06 by +0.010 eV (+0.9%), and in DD-RSH-CAM by +0.034 eV (+3.1%).", "DD-RSH-CAM's share of exact exchange comes from the electronic permittivity in r²SCAN, and wasn't made self-consistent. Fitted to the screening in the random-phase approximation on r²SCAN's bands, its inverse range is 1.23 Å⁻¹.", "The search can still miss a lower structure. In 91 settled defects of a random sample, twelve further random starting structures at each charge that they held lowered the least energy at some Fermi level by over 0.1 eV in 11, in r²SCAN's first supercell. The median of those falls was 0.4 eV (17% of the gap), and the largest 1.9 eV. Counting unstable charges too, 27 of 424 states fell by over 0.1 eV. This record's values include no such further random structures.", "To scale any error here, 0.1 eV is 8.8% of this crystal's gap in HSE06. The tests and other runs of ours that the methods' notes cite mostly used earlier builds of the programs."], "on r²SCAN": ["Aligned by the mean electrostatic potential, HSE06's valence-band top lies 0.26 eV below r²SCAN's, and its conduction-band bottom 0.09 eV above r²SCAN's, whose gap is 0.79 eV with the supercell's settings. Unless it is said below, a deep level stays put while those edges move, so its depth changes by that edge's shift.", "With r²SCAN, VASP also relaxed the states that are stable or nearly so in a larger supercell, of 128 atoms whose images lie 15.4 Å apart, and corrected them likewise. That changed their energies by +0.53 eV at +1, +0.37 eV at 0, +0.36 eV at −1 and +0.18 eV at −2. In that cell they and the perfect crystal were last relaxed with four k-points in place of one, which by itself changed their energies by up to 0.25 eV. The results include those changes, while the structures and the relaxation that follows a capture are the first cell's. Any other charge takes the change of the nearest one that was repeated. Counting from the valence-band top, the first cell alone gave (+1/0) at 0.48 eV; (0/−1) at 0.92 eV. A still larger cell might move (+1/0) and the formation energy by up to as much again, either way.", "Where one more hole or electron leaves the structure and the other spins much as they were, the number of such carriers that are taken to move with their band edge grows by at most one, and beyond the stable charges it doesn't fall. ", "At a charge of +1, it has 1 Si at 1.47 Å, where Si had 4 Si at 2.36 Å (of which 3 Si are now 2.84 to 3.05 Å away), and lies 1.0 Å off the site. At a charge of 0, with one unpaired electron and 47% of the atoms' spin on one Si, it has 1 Si at 1.49 Å, where Si had 4 Si at 2.36 Å (of which 3 Si are now 2.64 to 2.92 Å away), and lies 1.0 Å off the site. At a charge of −1, it has 2 Si at 1.60 to 2.03 Å, where Si had 4 Si at 2.36 Å (of which 2 Si are now 2.96 Å away), and lies 1.1 Å off the site.", "At a charge of +1 the defect can capture an electron from the conduction-band bottom, which frees 0.82 eV. The atoms then move, by 1.8 amu^½ Å in mass-weighted distance, and give 0.18 eV to phonons, so the emission peaks at 0.64 eV. By the forces that set off that motion, the phonons' mean energy is 54 meV, and so the Huang–Rhys factor is 3.4. That makes the band 0.23 eV wide at half its height in the cold, and 0.26 eV at 300 K. The two states' parabolas cross 0.55 eV up, which is the classical barrier to capture without light. Any error in HSE06's gap passes into these energies. Stiff modes rule the phonons' mean energy, so the Huang–Rhys factor is a lower bound. In our tests of an earlier version of this method in GaN, emission peaks were 0.15 to 0.9 eV too low, or 4 to 26% of its gap.", "H₂ is taken as no richer than at 1000 K and 1 bar, and all else is at 0 K.", "At a charge of −3, where it isn't stable, the last carriers may be the band's own, which only so small a cell holds near the defect. The size correction reaches 1.8 eV in the first supercell, so the energy at a charge of −3 is less sure.", "The chemical potentials rest on energies at 0 K in r²SCAN, by our DFT code, of the elements, the host and any competing phases, each relaxed within its symmetry and searched for lower magnetic states in small cells. Those phases were picked from lists of known and predicted crystals by earlier calculations and learned potentials' estimates, so one may have been missed. Unmeasured cells that seem to be only the host with a little of the guest weren't counted."], "on HSE06": ["Our DFT code then relaxed the perfect cell and five of the defect's structures in HSE06, on the same lattice. The perfect cell's atoms hardly moved. The valence-band top is the perfect cell's highest level, moved by HSE06's step from its k-point to the true top, and the gap of 1.1 eV is HSE06's by our DFT code.", "At each structure's end our DFT code searched for a lower electronic state, with the net spin free. The atoms were held in that search, so it can miss a state that is lower only once they have moved. For the states that count it found none more than 0.03 eV lower.", "With r²SCAN, VASP also relaxed the states that are stable or nearly so in a larger supercell, of 128 atoms whose images lie 15.4 Å apart, and corrected them likewise. That changed their energies by +0.53 eV at +1, +0.37 eV at 0, +0.36 eV at −1 and +0.18 eV at −2. In that cell they and the perfect crystal were last relaxed with four k-points in place of one, which by itself changed their energies by up to 0.25 eV. HSE06 wasn't run in that cell, and its energies at those charges are given the same changes. A still larger cell might move a level by up to as much again, either way. Any other charge takes the change of the nearest one that was repeated.", "As the Fermi level rises through the gap, the defect's charge goes from +1 to 0, then −1, then −2. (+1/0) lies 0.28 eV above the valence-band top and 0.87 eV below the conduction-band bottom. (0/−1) lies 0.81 eV above the valence-band top and 0.33 eV below the conduction-band bottom. (−1/−2) lies 1.10 eV above the valence-band top and 0.04 eV below the conduction-band bottom.", "Counting from the valence-band top, the study from r²SCAN's energies, in the same gap, has (+1/0) at 0.32 eV; (0/−1) at 0.91 eV.", "At a charge of +1, it has 1 Si at 1.50 Å, where Si had 4 Si at 2.36 Å (of which 3 Si are now 2.86 to 3.00 Å away), and lies 1.0 Å off the site. At a charge of 0, with one unpaired electron and 55% of the atoms' spin on two Si, it has 1 Si at 1.50 Å, where Si had 4 Si at 2.36 Å (of which 3 Si are now 2.66 to 2.90 Å away), and lies 1.0 Å off the site. At a charge of −1, it has 2 Si at 1.57 to 2.10 Å, where Si had 4 Si at 2.36 Å (of which 2 Si are now 2.89 Å away), and lies 1.1 Å off the site. At a charge of −2, with one unpaired electron and 36% of the atoms' spin on one Si, it has 2 Si at 1.50 to 2.29 Å, where Si had 4 Si at 2.36 Å (of which 2 Si are now 2.68 to 2.85 Å away), and lies 1.1 Å off the site.", "The defect's own relaxation in HSE06 gained 0.01 eV at +1, 0.01 eV at 0, 0.03 eV at −1, 0.01 eV at −2 and 0.04 eV at −3.", "At a charge of −1 the defect can capture a hole from the valence-band top, which frees 0.81 eV. The atoms then move, by 2.4 amu^½ Å in mass-weighted distance, and give 0.33 eV to phonons. By the forces that set off that motion, the phonons' mean energy is 41 meV. Any error in HSE06's gap passes into these energies. The two charges' structures weren't found in matching places and orientations, and copies that are alike in the crystal can differ in energy in this supercell at its one k-point. So the final state was relaxed again from its copy nearest the initial structure, and ended 0.06 eV higher. The forces lead towards that copy, so the relaxation and distance above are to it. This hybrid's light, as it's calculated here, wasn't checked against measurement. In r²SCAN a larger supercell with four k-points makes the relaxation energy 55% lower. If the defect's level is nearly degenerate, those four can hide a real Jahn–Teller distortion, and that cell's value may itself be too low. Neither cell's value is known to be right. This capture's own is the first cell's, so it and the distance, Huang–Rhys factor, barrier and emission that go with it can't be trusted. The zero-phonon line doesn't depend on it.", "That near the conduction-band bottom, and at so high a charge, (−1/−2) may not lie in the gap at all, given the error of the correction for the cell's size."], "on DD-RSH-CAM": ["Our DFT code then relaxed the perfect cell and five of the defect's structures in DD-RSH-CAM, on the same lattice. The perfect cell's atoms hardly moved. The valence-band top is the perfect cell's highest level, moved by DD-RSH-CAM's step from its k-point to the true top, and the gap of 1.1 eV is DD-RSH-CAM's by our DFT code. DD-RSH-CAM's share of exact exchange falls from 100% at short range to 8% at long range, which is the inverse of the crystal's electronic permittivity, and is half way between at 0.4 Å.", "At each structure's end our DFT code searched for a lower electronic state, with the net spin free. The atoms were held in that search, so it can miss a state that is lower only once they have moved. For the states that count it found none more than 0.03 eV lower.", "With r²SCAN, VASP also relaxed the states that are stable or nearly so in a larger supercell, of 128 atoms whose images lie 15.4 Å apart, and corrected them likewise. That changed their energies by +0.53 eV at +1, +0.37 eV at 0, +0.36 eV at −1 and +0.18 eV at −2. In that cell they and the perfect crystal were last relaxed with four k-points in place of one, which by itself changed their energies by up to 0.25 eV. DD-RSH-CAM wasn't run in that cell, and its energies at those charges are given the same changes. A still larger cell might move a level by up to as much again, either way. Any other charge takes the change of the nearest one that was repeated.", "As the Fermi level rises through the gap, the defect's charge goes from +1 to 0, then −1, then −2. (+1/0) lies 0.27 eV above the valence-band top and 0.81 eV below the conduction-band bottom. (0/−1) lies 0.76 eV above the valence-band top and 0.33 eV below the conduction-band bottom. (−1/−2) lies 1.08 eV above the valence-band top and 0.01 eV below the conduction-band bottom.", "Counting from the valence-band top, the study from r²SCAN's energies, in HSE06's gap of 1.1 eV, has (+1/0) at 0.32 eV; (0/−1) at 0.91 eV. That puts (+1/0) 0.82 eV and (0/−1) 0.23 eV below HSE06's conduction-band bottom.", "At a charge of +1, it has 1 Si at 1.50 Å, where Si had 4 Si at 2.36 Å (of which 3 Si are now 2.84 to 2.99 Å away), and lies 0.9 Å off the site. At a charge of 0, with one unpaired electron and 37% of the atoms' spin on one Si, it has 1 Si at 1.50 Å, where Si had 4 Si at 2.36 Å (of which 3 Si are now 2.62 to 2.88 Å away), and lies 1.0 Å off the site. At a charge of −1, it has 2 Si at 1.57 to 2.07 Å, where Si had 4 Si at 2.36 Å (of which 2 Si are now 2.88 Å away), and lies 1.1 Å off the site. At a charge of −2, with one unpaired electron and 34% of the atoms' spin on one Si, it has 2 Si at 1.50 to 2.27 Å, where Si had 4 Si at 2.36 Å (of which 2 Si are now 2.67 to 2.84 Å away), and lies 1.1 Å off the site.", "The defect's own relaxation in DD-RSH-CAM gained 0.01 eV at +1, 0.01 eV at 0, 0.03 eV at −1, 0.01 eV at −2 and 0.03 eV at −3.", "At a charge of −1 the defect can capture a hole from the valence-band top, which frees 0.76 eV. The atoms then move, by 2.4 amu^½ Å in mass-weighted distance, and give 0.31 eV to phonons. By the forces that set off that motion, the phonons' mean energy is 39 meV. Any error in DD-RSH-CAM's gap passes into these energies. The two charges' structures weren't found in matching places and orientations, and copies that are alike in the crystal can differ in energy in this supercell at its one k-point. So the final state was relaxed again from its copy nearest the initial structure, and ended 0.06 eV higher. The forces lead towards that copy, so the relaxation and distance above are to it. This hybrid's light, as it's calculated here, wasn't checked against measurement. In r²SCAN a larger supercell with four k-points makes the relaxation energy 55% lower. If the defect's level is nearly degenerate, those four can hide a real Jahn–Teller distortion, and that cell's value may itself be too low. Neither cell's value is known to be right. This capture's own is the first cell's, so it and the distance, Huang–Rhys factor, barrier and emission that go with it can't be trusted. The zero-phonon line doesn't depend on it.", "That near the conduction-band bottom, and at so high a charge, (−1/−2) may not lie in the gap at all, given the error of the correction for the cell's size."]}, "run_times": ["HSE06 single point, with a search for lower states, in our DFT code, 2 runs (54 atoms): 13 to 18 s each on one H200.", "HSE06 relaxation, with a search for lower states, in our DFT code, 5 runs (54 atoms): 11 to 15 s each on one H100.", "HSE06 band edges of the host in our DFT code (2 atoms): 5 s on 16 vCPUs (AMD EPYC).", "HSE06 relaxation, with a search for lower states, in our DFT code (54 atoms): 15 s on one H200.", "DD-RSH-CAM single point, with a search for lower states, in our DFT code, 2 runs (54 atoms): 17 to 18 s each on one H100.", "DD-RSH-CAM relaxation, with a search for lower states, in our DFT code, 4 runs (54 atoms): 12 to 20 s each on one H100.", "DD-RSH-CAM band edges of the host in our DFT code (2 atoms): 7 s on 16 vCPUs (AMD EPYC).", "DD-RSH-CAM relaxation, with a search for lower states, in our DFT code, 2 runs (54 atoms): 17 to 22 s each on one H200.", "HSE06 relaxation, with a search for lower states, in our DFT code (54 atoms): 902 s on 8 vCPUs (Intel Xeon).", "DD-RSH-CAM relaxation, with a search for lower states, in our DFT code (54 atoms): 434 s on 8 vCPUs (Intel Xeon).", "HSE06 single point of a reference in our DFT code, 2 runs (2 atoms): 5 to 13 s each on 8 vCPUs (AMD EPYC).", "r²SCAN single point, with a search for lower states, in our DFT code, 4 runs (54 atoms): 47 to 95 s each on 8 vCPUs (AMD EPYC, Intel Xeon).", "r²SCAN single point of a reference in our DFT code, 2 runs (2 atoms): 3 to 4 s each on 8 vCPUs (AMD EPYC).", "G₀W₀ of the host in our DFT code (2 atoms): 4 s on 32 vCPUs (AMD EPYC).", "G₀W₀ of a doped supercell in our DFT code, 2 runs (54 atoms): 59 to 69 s each on 16 vCPUs (AMD EPYC)."]}